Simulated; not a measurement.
{"material": "amorphous SiO₂/largely crystalline HfO₂ with an oxide layer of 75% Ho and 25% U", "family": "dipole layers between amorphous silica and largely crystalline hafnia", "design": {"dopant": "U", "codopant": "Ho", "share": 75}, "added_cations_1e14_per_cm2": {"Ho": 5.44, "U": 1.81}, "method": "Learned potentials made this structure. NEP89 quenched the two films, and PET-MAD relaxed them, and then, with every mass set to 25 u, melted the middle of the stack at 5000 K, held it at 3200 K for 4.5 ps, cooled it to 1400 K in 9 ps and then to 100 K, and relaxed it. r²SCAN in our DFT code at 500 eV (PAW, Γ point, dipole correction) then relaxed it for up to 12 steps, towards 0.12 eV/Å. Atoms tagged 0 stayed where the potentials put them, and those tagged 2 moved as one body. The undoped stacks' and crystalline oxides' values were calculated beforehand in our DFT code, with the same PAW files. A threshold shift is the vacuum step of a blank, which is the same stack with a layer of HfO₂, less this stack's. The learned potential is poor for open 4f shells, so it melted Y in place of Ho, and only the DFT relaxation tells the two apart. There Ho is trivalent, with its 4f electrons held in the core, so their levels are left out of the gap.", "check_against_measurements": "This method missed its check: for six elements, differences between mean shifts were 0.32 V off, where 0.25 was allowed and predicting no change gives 0.44. That supports a large change's direction, and not its size. The other quantities are unchecked. No measured shift was compared for Ho. No measured shift was compared for U.", "limits": "There is no silicon channel, gate metal or fixed charge, and the layer was put at the interface by hand. The potentials have no explicit long-range electrostatics. PET-MAD's energies favour large dipoles more than r²SCAN's do, so it probably exaggerates differences between layers. The slab's free faces can set its gap. The melt's height is fixed by an assumed volume for each oxide, which the added thickness mostly repeats.", "note": "This is one small glass. Its step scatters from glass to glass by 0.6 to 1.2 V, depending on the layer, so only the mean of many is a prediction. A state's shares are as our DFT code divides it among the atoms, and another division would give other shares.", "caution": "Some of these results are doubtful; see the notes after them.", "zero_of_the_shifts": "The blank only adds HfO₂ to HfO₂, which should shift nothing, yet its vacuum step lies 0.26 ± 0.05 V from that of the stack with no layer, for an unknown cause. So the zero of these shifts is unsure by about that much, and those from the blank were mostly more negative than the measured ones. This layer's mean shift is negative from the blank and positive from the stack with no layer, so the calculation doesn't show which way it moves a threshold.", "threshold_shift_of_all_cells_V": {"mean": -0.225, "standard_error": 0.073, "cells": 126, "mean_from_the_stack_with_no_layer": 0.042}, "r2SCAN": {"vacuum_step_hafnia_less_silica_eV": 0.039, "slab_gap_eV": 0.875, "highest_filled_state_shares": {"O": 0.96, "Si": 0.0, "Hf": 0.04, "Ho": 0.0, "U": 0.0}, "lowest_empty_state_shares": {"O": 0.11, "Si": 0.01, "Hf": 0.0, "Ho": 0.0, "U": 0.88}, "threshold_shift_V": -1.141, "largest_force_left_eV_per_angstrom": 0.107, "dopants": {"Ho": {"effective_coordination_number": 5.78, "oxygen_bond_angstrom": 2.275, "share_of_its_oxygens_on_Si": 0.29, "share_of_its_oxygens_on_Hf": 0.74}, "U": {"effective_coordination_number": 5.16, "oxygen_bond_angstrom": 2.074, "share_of_its_oxygens_on_Si": 0.45, "share_of_its_oxygens_on_Hf": 0.55}}, "Si_O_Si_bridges": 43, "oxygens_on_one_Si": 10, "O_O_bonds": 0}, "structure_from_the_learned_potentials": {"cell_angstrom": [10.5, 10.5, 29.0], "elements": "O Si O Si O O Si Si O Si O Si O O O O Si O O O O Si Si O O O Si O O O O O Si O O O O Si O O O O Si O O Si Si Si O O O Si O O Si O O O O O O Si Si O O O O O Si Si Si Si O O O O O Hf O Hf O Hf O O O O Hf O O O Hf O O O Hf Hf O O O O O Hf O O O Hf O O O O O Hf Hf Hf Hf Hf Hf O O Hf O O O O Hf Hf O Hf O O Hf O Hf O O O O Hf Hf Hf O O O O O Ho O O O O Ho O O O U Ho O Ho O O U O O Ho O O Ho", "tags": "11000111100000111010100001100110101010001001010000001100100111111111110012121112111122121221121111122122122212211212212221221212222211112212121111111111111111111111111", "positions_angstrom": [[1.401, 9.081, 10.162], [7.213, 3.628, 10.635], [5.775, 4.204, 5.358], [0.482, 7.724, 6.001], [7.397, 4.171, 7.368], [2.943, 3.562, 9.717], [5.321, 0.076, 10.365], [1.02, 9.177, 11.714], [8.641, 3.608, 11.414], [7.151, 4.893, 5.921], [1.87, 5.605, 8.236], [2.647, 4.184, 8.247], [4.549, 8.046, 6.259], [10.038, 4.964, 7.233], [7.064, 2.55, 9.449], [7.647, 7.637, 9.48], [6.502, 6.473, 9.572], [0.224, 9.252, 5.457], [4.274, 9.371, 10.102], [6.677, 8.81, 7.372], [6.185, 3.313, 11.811], [1.114, 0.074, 5.909], [10.056, 5.0, 5.601], [2.691, 8.866, 8.162], [0.391, 0.531, 7.278], [10.412, 3.847, 14.054], [4.296, 6.986, 11.711], [0.072, 7.45, 7.577], [1.223, 1.496, 5.128], [10.21, 6.11, 9.801], [1.927, 1.185, 10.147], [8.544, 4.627, 5.097], [2.895, 8.643, 9.729], [0.797, 4.043, 5.121], [4.736, 4.455, 15.663], [3.434, 2.932, 5.412], [6.732, 10.15, 9.659], [5.918, 7.465, 6.89], [4.088, 4.281, 7.511], [10.306, 6.548, 5.119], [2.335, 3.799, 13.487], [8.363, 1.619, 7.463], [0.286, 5.98, 8.257], [0.544, 2.512, 11.848], [2.669, 10.062, 5.963], [10.37, 6.258, 11.425], [9.507, 0.617, 8.085], [7.537, 9.067, 8.718], [5.611, 6.534, 8.182], [2.092, 7.518, 5.949], [8.942, 9.605, 8.19], [4.738, 3.371, 6.315], [0.039, 10.496, 11.852], [9.874, 1.214, 9.592], [7.131, 2.637, 7.852], [1.788, 3.089, 7.375], [1.205, 5.382, 11.721], [5.706, 2.26, 7.085], [6.842, 6.506, 5.953], [6.642, 4.862, 13.825], [2.343, 9.5, 12.544], [0.446, 1.27, 10.802], [2.238, 5.347, 12.941], [7.146, 5.057, 9.873], [4.673, 8.011, 12.911], [3.125, 7.262, 10.602], [5.67, 6.773, 10.923], [4.574, 1.38, 9.745], [3.262, 2.109, 10.42], [0.993, 2.814, 13.391], [1.808, 2.898, 5.737], [3.081, 8.616, 6.597], [3.056, 9.598, 15.104], [1.956, 9.098, 23.899], [1.103, 6.909, 16.471], [5.456, 9.096, 23.895], [7.047, 5.298, 17.888], [1.643, 9.009, 16.652], [8.939, 10.101, 20.058], [3.707, 2.699, 23.461], [5.425, 4.896, 20.25], [4.216, 2.381, 16.507], [0.308, 4.479, 18.125], [5.556, 7.09, 15.776], [3.709, 4.168, 22.07], [7.209, 4.167, 22.079], [7.618, 1.857, 16.813], [1.965, 6.655, 23.844], [0.385, 9.204, 15.088], [0.206, 4.171, 22.083], [7.206, 2.694, 23.466], [3.445, 8.203, 17.143], [4.443, 3.011, 18.458], [8.956, 6.654, 23.851], [0.298, 10.345, 19.272], [0.327, 3.529, 19.94], [4.232, 0.463, 17.388], [6.983, 0.07, 17.536], [1.187, 0.278, 17.454], [1.96, 3.847, 23.891], [7.211, 1.442, 21.88], [5.196, 9.185, 16.885], [3.715, 6.696, 21.885], [0.199, 1.445, 21.885], [5.492, 0.147, 20.227], [5.459, 5.286, 22.367], [0.204, 9.417, 22.085], [7.21, 6.695, 21.888], [9.055, 4.679, 20.248], [3.705, 9.416, 22.078], [8.955, 3.846, 23.899], [1.139, 6.295, 18.413], [3.576, 4.439, 19.59], [3.708, 7.948, 23.472], [9.685, 0.202, 14.253], [0.206, 7.95, 23.479], [8.957, 5.287, 22.375], [1.948, 10.491, 20.249], [5.458, 1.403, 23.831], [7.207, 7.947, 23.475], [3.706, 1.442, 21.879], [4.036, 1.558, 14.479], [7.209, 9.414, 22.081], [5.458, 6.652, 23.845], [7.032, 9.828, 19.38], [0.205, 2.699, 23.469], [6.089, 2.224, 15.745], [5.458, 0.03, 22.362], [0.209, 6.697, 21.893], [8.955, 9.098, 23.903], [1.955, 0.034, 22.368], [5.454, 3.844, 23.892], [6.724, 5.329, 15.966], [9.288, 1.008, 16.042], [6.118, 8.384, 18.457], [7.5, 2.595, 18.634], [1.955, 1.407, 23.836], [8.955, 0.034, 22.369], [7.231, 4.297, 19.523], [1.96, 5.287, 22.369], [0.718, 8.393, 18.548], [8.953, 1.404, 23.842], [2.284, 2.894, 19.927], [0.924, 1.474, 14.278], [1.941, 6.373, 14.115], [3.668, 1.115, 19.542], [8.531, 1.804, 13.557], [10.355, 1.884, 18.918], [3.014, 5.661, 18.071], [2.399, 3.061, 16.369], [6.782, 7.92, 14.026], [5.432, 0.127, 12.007], [3.809, 5.554, 12.43], [0.236, 7.792, 12.053], [4.08, 10.216, 13.596], [4.723, 3.418, 13.353], [8.209, 3.737, 15.679], [10.142, 7.225, 14.462], [5.758, 9.646, 14.913], [8.18, 6.578, 15.186], [8.368, 3.809, 13.484], [8.635, 9.042, 13.83], [3.528, 2.168, 11.978], [0.506, 2.399, 16.763], [9.234, 5.948, 12.542], [1.711, 5.327, 20.218], [3.418, 6.226, 15.963]]}, "structure_after_r2SCAN": {"cell_angstrom": [10.5, 10.5, 29.0], "elements": "O Si O Si O O Si Si O Si O Si O O O O Si O O O O Si Si O O O Si O O O O O Si O O O O Si O O O O Si O O Si Si Si O O O Si O O Si O O O O O O Si Si O O O O O Si Si Si Si O O O O O Hf O Hf O Hf O O O O Hf O O O Hf O O O Hf Hf O O O O O Hf O O O Hf O O O O O Hf Hf Hf Hf Hf Hf O O Hf O O O O Hf Hf O Hf O O Hf O Hf O O O O Hf Hf Hf O O O O O Ho O O O O Ho O O O U Ho O Ho O O U O O Ho O O Ho", "tags": "11000111100000111010100001100110101010001001010000001100100111111111110012121112111122121221121111122122122212211212212221221212222211112212121111111111111111111111111", "positions_angstrom": [[1.31, 9.106, 10.093], [7.148, 3.635, 10.616], [5.775, 4.204, 5.358], [0.482, 7.724, 6.001], [7.397, 4.171, 7.368], [2.938, 3.562, 9.724], [5.302, 0.09, 10.333], [0.908, 9.214, 11.643], [8.584, 3.689, 11.366], [7.151, 4.893, 5.921], [1.87, 5.605, 8.236], [2.647, 4.184, 8.247], [4.549, 8.046, 6.259], [10.038, 4.964, 7.233], [7.036, 2.544, 9.444], [7.628, 7.645, 9.499], [6.458, 6.503, 9.585], [0.224, 9.252, 5.457], [4.205, 9.416, 10.13], [6.677, 8.81, 7.372], [6.153, 3.306, 11.818], [1.114, 0.074, 5.909], [10.056, 5.0, 5.601], [2.691, 8.866, 8.162], [0.391, 0.531, 7.278], [10.311, 3.914, 14.027], [4.209, 7.035, 11.669], [0.072, 7.45, 7.577], [1.223, 1.496, 5.128], [10.117, 6.116, 9.747], [1.884, 1.195, 10.108], [8.544, 4.627, 5.097], [2.832, 8.689, 9.729], [0.797, 4.043, 5.121], [4.458, 4.643, 15.448], [3.434, 2.932, 5.412], [6.702, 10.15, 9.623], [5.918, 7.465, 6.89], [4.088, 4.281, 7.511], [10.306, 6.548, 5.119], [2.241, 3.826, 13.343], [8.363, 1.619, 7.463], [0.286, 5.98, 8.257], [0.479, 2.577, 11.767], [2.669, 10.062, 5.963], [10.282, 6.29, 11.361], [9.507, 0.617, 8.085], [7.537, 9.067, 8.718], [5.611, 6.534, 8.182], [2.092, 7.518, 5.949], [8.942, 9.605, 8.19], [4.738, 3.371, 6.315], [-0.053, 10.544, 11.78], [9.837, 1.266, 9.557], [7.131, 2.637, 7.852], [1.788, 3.089, 7.375], [1.124, 5.416, 11.599], [5.706, 2.26, 7.085], [6.842, 6.506, 5.953], [6.477, 5.004, 13.675], [2.249, 9.54, 12.434], [0.402, 1.318, 10.76], [2.145, 5.38, 12.825], [7.024, 5.059, 9.87], [4.516, 8.085, 12.847], [3.047, 7.288, 10.552], [5.61, 6.852, 10.912], [4.546, 1.384, 9.689], [3.235, 2.084, 10.384], [0.868, 2.882, 13.326], [1.808, 2.898, 5.737], [3.081, 8.616, 6.597], [2.906, 9.83, 14.919], [1.465, 9.451, 23.548], [0.792, 7.123, 16.169], [4.966, 9.449, 23.544], [6.736, 5.465, 17.681], [1.351, 9.224, 16.433], [8.488, 10.37, 19.75], [3.216, 3.052, 23.11], [4.951, 5.232, 19.92], [3.959, 2.612, 16.372], [-0.123, 4.684, 17.772], [5.312, 7.26, 15.615], [3.218, 4.521, 21.719], [6.718, 4.52, 21.728], [7.318, 1.877, 16.732], [1.474, 7.008, 23.492], [0.236, 9.332, 14.774], [-0.285, 4.524, 21.731], [6.715, 3.047, 23.114], [3.115, 8.386, 16.927], [4.096, 3.224, 18.314], [8.465, 7.007, 23.499], [-0.165, 10.57, 18.919], [-0.165, 3.732, 19.62], [3.903, 0.68, 17.177], [6.605, 0.151, 17.406], [0.878, 0.509, 17.172], [1.469, 4.2, 23.54], [6.72, 1.795, 21.528], [4.875, 9.386, 16.721], [3.224, 7.049, 21.534], [-0.292, 1.798, 21.533], [5.015, 0.388, 19.905], [4.968, 5.638, 22.016], [-0.287, 9.77, 21.734], [6.718, 7.048, 21.537], [8.586, 4.905, 19.912], [3.214, 9.769, 21.727], [8.464, 4.198, 23.548], [0.694, 6.48, 18.1], [3.113, 4.673, 19.343], [3.217, 8.3, 23.121], [9.464, 0.291, 14.089], [-0.285, 8.303, 23.128], [8.466, 5.639, 22.024], [1.449, 10.774, 19.918], [4.967, 1.755, 23.48], [6.716, 8.3, 23.124], [3.214, 1.794, 21.528], [3.898, 1.699, 14.391], [6.718, 9.767, 21.73], [4.967, 7.005, 23.494], [6.562, 9.89, 19.315], [-0.286, 3.051, 23.118], [5.899, 2.502, 15.602], [4.967, 0.383, 22.011], [-0.282, 7.05, 21.542], [8.464, 9.45, 23.552], [1.464, 0.386, 22.017], [4.963, 4.197, 23.541], [6.449, 5.522, 15.785], [8.975, 1.058, 15.856], [5.666, 8.5, 18.307], [7.066, 2.757, 18.441], [1.464, 1.759, 23.485], [8.464, 0.387, 22.018], [6.747, 4.45, 19.325], [1.469, 5.64, 22.018], [0.267, 8.622, 18.197], [8.462, 1.756, 23.491], [1.784, 3.129, 19.562], [0.736, 1.54, 14.19], [1.811, 6.438, 13.949], [3.187, 1.344, 19.244], [8.408, 1.928, 13.367], [9.863, 2.105, 18.525], [2.583, 5.829, 17.777], [2.126, 3.174, 16.2], [6.568, 8.093, 13.903], [5.475, 0.157, 11.96], [3.728, 5.578, 12.339], [0.109, 7.838, 11.967], [3.932, 10.425, 13.43], [4.629, 3.533, 13.314], [8.064, 3.879, 15.458], [9.924, 7.342, 14.322], [5.549, 9.827, 14.76], [7.942, 6.75, 15.042], [8.218, 3.92, 13.418], [8.426, 9.142, 13.658], [3.509, 2.062, 11.955], [0.164, 2.616, 16.452], [9.159, 5.982, 12.485], [1.227, 5.582, 19.889], [3.156, 6.434, 15.778]]}, "notes_on_the_results": {"known_limit": "Where our DFT code holds a lanthanide's 4f shell in the core, it uses pslibrary's PAW files with an added f projector. That projector was set by agreement with VASP, so a repeat in VASP isn't wholly independent. "}, "run_times": ["melt and quench of 2 cells with the learned potential PET-MAD, 64 runs (167 atoms): 2,405 to 5,706 s each on 4 vCPUs (AMD EPYC, Intel Xeon).", "r²SCAN relaxation in our DFT code, 128 runs (167 atoms): 357 to 2,439 s each on 16 vCPUs (AMD EPYC, Intel Xeon).", "HSE06 single point in our DFT code, 4 runs (167 atoms): 671 to 1,507 s each on 16 vCPUs (AMD EPYC, Intel Xeon)."]}